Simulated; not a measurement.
{"formula": "RhBi", "space_group": "Pnma", "property": "electric field gradients and quadrupole couplings", "method": {"name": "r²SCAN", "program": "dft", "known_error": "In our tests on 74 crystals, 83 quadrupole couplings of various elements lay typically 10% from the measured ones, and within 25% four times in five, though small ones can be far off."}, "notes": ["The gradients are for atoms at rest. Vzz is the tensor's principal value of largest size. A coupling is the size of eQVzz/h, for the isotope's tabulated quadrupole moment Q (Stone, IAEA, INDC(NDS)-0833, 2021, and for Bi arXiv:2503.19488). The gradients are calculated with harder PAW data than usual, which can change the gradients at elements other than Bi by about a tenth.", "Spin–orbit coupling is left out, which can move the gradients at and beside Bi. In our tests it moved some heavy elements' by next to nothing, and Bi's in Bi₂Se₃ by over half."], "caution": "Some of these results are doubtful; see the notes after them.", "values": {"sites": {"Rh": {"Vzz_1e21_V_per_m2": 1.49, "asymmetry": 0.63}, "Bi": {"Vzz_1e21_V_per_m2": 29.6, "asymmetry": 0.7, "Vzz_axis": "at 85° to its shortest bond (to Rh)", "isotope": "209Bi", "quadrupole_coupling_size_MHz": 302, "highest_NQR_line_MHz": 48.4}}}, "structure": {"cell": {"a": 6.216, "b": 4.014, "c": 6.586}, "sites": [["Rh", "4c", 0.0057, 0.25, 0.1951], ["Bi", "4c", 0.2014, 0.25, 0.5936]], "relaxed_in": "r²SCAN", "starting_structure": "a calculated one from the Alexandria database"}, "ground_state": {"method": "r²SCAN", "program": "dft", "energy_above_hull_meV_per_atom": 16, "magnetic_order": "none"}, "notes_on_the_results": {"notes": ["By Löwdin's projections, Bi's p orbital along the axis of Vzz holds 0.98 electrons, and the two across it 1.07 each on average. These counts move charge from anions to cations, so they compare only between sites with like neighbours, and to about 0.03 electron. In our tests an imbalance of under 0.2 electron followed the gradient poorly.", "At Rh, a coarser mesh of k-points may change the gradient by up to a quarter, or by 0.04 × 10²¹ V/m² where it is small.", "The remaining notes are on the crystal's structure and ground state.", "Started from a learned potential's guess instead, DFT relaxes the crystal into another form, with space group Pnma and 21.00 Å³ per atom, which is 16 meV per atom lower.", "The crystal lies 16 meV per atom above another structure of this formula, a measured one (COD 9008914) in space group P6_3/mmc."]}, "run_times": {"this_property": ["r²SCAN single point with electric field gradients, 2 runs (8 atoms, 800 eV cutoff): 24 s (1,176 k-points) and 57 s (2,400 k-points) on 16 vCPUs (AMD EPYC).", "r²SCAN single point (8 atoms, 540 k-points): 27 s on 4 vCPUs (AMD EPYC).", "Together these used 23 vCPU-minutes."]}}